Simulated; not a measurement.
{"fragment": "CH3C(CH2)CH3", "formula": "C4H8", "face": "ε-TaN(10-11)", "about": "Part of a network of reactions for the thermal atomic layer deposition of TaN on itself. The slab was cut from the crystal at rev-vdW-DF2's lattice (a = 5.210, c = 2.913 Å), and is 9.2 Å thick, with its lowest 58% of atoms held and N outermost. In rev-vdW-DF2 it had the lowest surface energy of 12 endings with the film's own formula, of 4 low-index faces that aren't polar, each in its smallest cell. In rev-vdW-DF2's tests of this slab with Cl, CO and an adatom, a finer k-mesh than the energies' moved an energy of adsorption by up to 0.02 eV (0.7%), a wider cell (where the site was the same) by 0.006 eV (0.3%), and more held layers by 0.03 eV (1.1%), where the percentages are of those energies' mean size. Vibrations are taken on a rigid slab, so by the reduced mass the stretch of a bond to one of its N, other than H's, can be a quarter or more too low. The film is taken to be this form of the crystal, though it may grow in another, or be amorphous.", "method": "Plane-wave PAW DFT. rev-vdW-DF2 made the structures and vibrations, from starts that learned potentials proposed, and r²SCAN+rVV10, optB88-vdW and RPBE are single points on those structures. optB88-vdW is close kin to rev-vdW-DF2, so their agreement shows little, and RPBE has no dispersion, so it binds large fragments too weakly. A star marks what is adsorbed. Each fragment is alone in its cell on a clean face, where a film that grows is crowded and rough. Energies are electronic, with no zero-point energy unless they say so. The slab is Ta48N48, with its lowest 56 atoms held, in a cell of 1.12 nm² by 25 Å, with a dipole correction. Its k-mesh is 2×2 shifted for structures and 3×3 shifted for energies, which are extrapolated from a Gaussian smearing of 0.2 eV. Each energy had a search for lower electronic states. rev-vdW-DF2's also tested for a magnet, and the other methods have spin only where it found one. Free molecules and solids were relaxed in rev-vdW-DF2 too, in cells and meshes of their own, and each method has one cutoff for them and the slab. Atoms count as bonded within 1.22 times the sum of their covalent radii plus 0.1 Å, and hollows of different stacking aren't told apart. Wavenumbers are with the slab held still, so by the reduced mass the stretch of a bond to one of its atoms is too low, by up to about half where that atom is much the lighter.", "search": "The learned potential PET-MAD relaxed 112 starts, which were made by docking it at random sites. It then tried 64 changes to the lowest. Another learned potential relaxed 144 more starts. DFT relaxed 5 of the proposed structures.", "known_errors": ["Against 9 binding energies of H, O and small molecules on Ru, Rh and Ir, derived from measurements, the mean absolute error was 0.33 eV (29% of the mean size) in rev-vdW-DF2, 0.49 (43%) in r²SCAN+rVV10, 0.33 (29%) in optB88-vdW and 0.29 (25%) in RPBE. In rev-vdW-DF2, all of them were too strong. RPBE's error is mostly that of NH₃ and two alkanes, which it binds too weakly or not at all. In rev-vdW-DF2, 7 differences between them of over 0.2 eV (0.61 on average) were 25% off, and 100% had the right sign. So rev-vdW-DF2 missed our pass mark (0.2 eV and 25%, with differences under 50% off and 85% right in sign). Trends between faces are barely tested. No measured case had a halogen, a precursor or a large ligand, or was on Mo or a compound.", "A random 75 early fragments were searched again, about three times as hard and from another seed. In rev-vdW-DF2 that found a state over 0.1 eV lower (3% of a mean formation energy) in 6 of them, by at most 0.8 eV. The larger ones among them had had about 50 to 65 starts on PET-MAD, where later ones have 112."], "adsorption_energy_eV": {"reaction": "CH3C(CH2)CH3(g) → CH3C(CH2)CH3*", "rev-vdW-DF2": -1.93, "r²SCAN+rVV10": -2.23, "optB88-vdW": -1.9, "RPBE": -0.57, "range": "1.66 eV, 100% of their mean size (0.33 eV without RPBE)", "signs": "agree"}, "formation_energy_eV": {"reaction": "4 CH4(g) → CH3C(CH2)CH3* + 4 H2(g)", "rev-vdW-DF2": 1.37, "r²SCAN+rVV10": 1.47, "optB88-vdW": 1.37, "RPBE": 3.11, "range": "1.74 eV, 95% of their mean size (0.10 eV without RPBE)", "signs": "agree"}, "desorption": {"about": "Whole, by detailed balance with an ideal gas, assuming that every collision sticks with no barrier, on 15 sites a nm². It may react sooner. The adsorbate's atoms vibrate harmonically on a rigid slab, with imaginary modes and those under 50 cm⁻¹ raised to that, which understates the entropy of what is loosely bound.", "°C": [200, 300, 400], "rev-vdW-DF2_zero_point_change_on_adsorbing_eV": 0.0, "free_energy_of_adsorption_at_10_Pa_eV": {"rev-vdW-DF2": [-0.57, -0.28, 0.0], "r²SCAN+rVV10": [-0.87, -0.59, -0.31], "optB88-vdW": [-0.54, -0.26, 0.02]}, "log10_rate_constant_per_s": {"rev-vdW-DF2": [-2.0, 1.5, 3.9], "r²SCAN+rVV10": [-5.2, -1.2, 1.7], "optB88-vdW": [-1.7, 1.7, 4.1], "range": [3.5, 2.9, 2.4]}, "unbound_at_this_structure_or_too_weakly_bound_for_a_rate_in": ["RPBE"]}, "in_rev-vdW-DF2": {"bonded": "C to 2 Ta (×2); C to 1 Ta; H to 1 Ta", "bonds_to_the_slab_Å": {"C1–Ta(s)": [2.27, 2.46], "C4–Ta(s)": [2.27, 2.76], "C9–Ta(s)": [2.57], "H11–Ta(s)": [2.17]}, "own_bonds_Å": {"C1–C4": 1.52, "C4–C5": 1.53, "C4–C9": 1.53}, "bader_charge_e": -0.82, "bader_charges_e": {"C1": -0.52, "C4": -0.35, "C5": 0.01, "C9": -0.05}, "work_function_eV": {"clean": 4.28, "with_it": 3.81}, "d_band_centre_of_the_bonded_atoms_when_clean_eV": 0.94, "largest_move_of_a_slab_atom_Å": 0.15, "wavenumbers_cm-1": "88 126 171 236 263 270 324 348 410 434 515 609 765 897 947 955 987 1008 1080 1171 1183 1347 1353 1356 1378 1417 1440 1506 2643 2858 2897 2899 2912 2965 3015 3017", "poses_and_their_eV_above_it_on_the_structures_mesh": [["C to 2 Ta (×2); C to 1 Ta; H to 1 Ta", 0.0], ["C to 2 Ta; C to 1 Ta", 0.15], ["C to 1 Ta (×2)", 0.35]], "structure_Å": "C1 0.00 0.00 0.94; H2 0.17 -1.08 1.04; H3 0.75 0.50 1.58; C4 -1.46 0.30 1.24; C5 -2.19 -0.76 2.05; H6 -2.20 -1.76 1.57; H7 -1.67 -0.91 3.02; H8 -3.23 -0.48 2.25; C9 -1.63 1.66 1.92; H10 -1.08 1.67 2.88; H11 -1.19 2.57 1.40; H12 -2.69 1.90 2.07; Ta(s) 0.62 -0.98 -1.22; Ta(s) -0.73 1.60 -0.48; Ta(s) -2.84 -0.93 -0.80"}, "run_times": ["a search for a fragment's poses with the learned potential PET-MAD (108 atoms): 613 s on 16 vCPUs (Intel Xeon).", "relaxations with a learned potential, and not DFT (108 atoms): 11 s on one shared H100.", "rev-vdW-DF2 relaxation of a slab, 6 runs (96 to 108 atoms): 72 to 1,100 s each on 16 vCPUs (AMD EPYC, Intel Xeon).", "rev-vdW-DF2 single point on a slab, with a search for lower electronic states, 3 runs (96 to 108 atoms): 51 to 1,028 s each on 16 vCPUs (AMD EPYC, Intel Xeon).", "r²SCAN+rVV10 single point on a slab, with a search for lower electronic states, 2 runs (96 to 108 atoms): 328 to 514 s each on 16 vCPUs (AMD EPYC, Intel Xeon).", "optB88-vdW single point on a slab, with a search for lower electronic states, 2 runs (96 to 108 atoms): 78 to 124 s each on 16 vCPUs (AMD EPYC).", "RPBE single point on a slab, with a search for lower electronic states, 2 runs (96 to 108 atoms): 80 to 153 s each on 16 vCPUs (AMD EPYC, Intel Xeon).", "rev-vdW-DF2 force constants of an adsorbate by finite differences in the DFT code, 2 runs (108 atoms): 824 to 1,058 s each on 16 vCPUs (AMD EPYC)."]}